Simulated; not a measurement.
{"formula": "Ba2YRhO6", "space_group": "Fm-3m", "property": "orbital make-up of the electronic states", "method": {"name": "r²SCAN, with Löwdin's projections of the states", "program": "our DFT code", "known_error": "In our tests on 61 crystals, our DFT code and VASP agreed within 0.05 eV on a centre and 1 point on a share nine times in ten, but another choice of orbitals often changes a share by 10 to 60% of itself, and typically moves a centre by 0.1 eV, or by 0.3 for an early metal's d and 0.7 for a metal's p."}, "notes": ["Our DFT code projects the states on free atoms' orbitals, made orthogonal by Löwdin's method, and our own script averages over energy, so counts and shares are approximate.", "A shell's centre is the mean energy of the middle 80% of its filled states, over all its element's atoms, and its marks are the means around their 10% and 90% points. Its count includes its share of the bonds, so a formally empty shell has one too.", "What a shell has below the lowest energy that is counted, as in the 2s bands of N, O and F, is left out, so its count can be short.", "Energies are from the Fermi level, and states are counted down to −12 eV, or −17 for Ba 5p. A shell may have gaps between its marks, so its centre is a mean and needn't be a level. Weight in a distant band can pull a mark far out, and the centre too.", "Densities of states are of both spins, and are converged to about 5%, except beside narrow peaks and in dips. Those at the Fermi level are averaged over about 0.1 eV, so beside a steep edge they take in its tail.", "The rest of the states lies in shells that aren't named, such as most elements' outer s, or in no orbital, as between the atoms. Most metals' empty p shells aren't projected on, so their neighbours' counts and shares take in part of that weight.", "The empty d shell of Ba is projected on for the shares, and not for the counts.", "The d shells of Ba and Y are wide enough to take in part of the neighbours' states, so their weight in the filled states and at the Fermi level can be too high.", "These states are calculated without spin–orbit coupling, which would split Ba 5p.", "The remaining notes are on the crystal's structure and ground state.", "Without a U, r²SCAN can turn an insulating oxide or halide with moments into a metal.", "r²SCAN can give a metal moments that are too large, or that the real one lacks, and can choose the wrong order."], "caution": "The crystal's structure or ground state is in some doubt; see the notes after the results.", "values": {"filled_shells": {"Ba 5p": {"electrons_per_atom": 5.9, "centre_eV": -11.53, "lower_mark_eV": -11.8, "upper_mark_eV": -10.7}, "Y 4d": {"electrons_per_atom": 1.4, "centre_eV": -3.36, "lower_mark_eV": -7.6, "upper_mark_eV": -1.5}, "Rh 4d": {"electrons_per_atom": 6.6, "centre_eV": -4.39, "lower_mark_eV": -6.0, "upper_mark_eV": -0.6}, "O 2p": {"electrons_per_atom": 5.0, "centre_eV": -2.74, "lower_mark_eV": -5.3, "upper_mark_eV": -1.2}}, "states_at_the_fermi_level_per_eV_per_atom": 0.34, "mean_states_per_eV_per_atom_in_ranges_from_the_fermi_level": {"−1.5 to 0 eV": 0.48, "−0.3 to 0 eV": 0.25, "0 to 0.3 eV": 0.45, "0 to 1.5 eV": 0.13}, "shares_at_the_fermi_level_percent": {"Rh 4d": 50, "O 2p": 40, "Ba 5d": 4, "Y 4d": 3, "the rest": 3}, "states_at_the_fermi_level_per_eV_per_atom_of_its_element": {"Ba 5d": 0.062, "Y 4d": 0.089, "Rh 4d": 1.7, "O 2p": 0.22}}, "structure": {"cell": {"a": 8.334}, "sites": [["Ba", "8c", 0.25, 0.25, 0.25], ["Y", "4a", 0, 0, 0], ["Rh", "4b", 0.5, 0.5, 0.5], ["O", "24e", 0.2652, 0, 0]], "relaxed_in": "r²SCAN", "starting_structure": "a calculated one from the Alexandria database"}, "ground_state": {"method": "r²SCAN", "program": "our DFT code", "energy_above_hull_meV_per_atom": 0, "magnetic_order": "ferromagnetic"}, "notes_on_the_results": {"notes": ["Within 1.5 eV of the Fermi level the density of states, per eV and atom and averaged over about 0.1 eV, is highest (0.98) at the lower end of that range. Within 1.5 eV of the Fermi level it is lowest (0.000) at +1.45 eV.", "The remaining notes are on the crystal's structure and ground state.", "The Rh ions lie on a symmetry axis and, by a rough count from the net moment, may have their d level partly filled. Uniform strains that split it led to no clearly lower state, but no run started from a Jahn–Teller distortion that alternates from ion to ion. So r²SCAN could have missed a gap that needs such a distortion, or an order of the orbitals or charges.", "The ground state leaves out spin–orbit coupling, which is strong on Rh, and can change or remove the moments, and with them the order and any gap."]}, "run_times": {"this_property": ["Our DFT code, r²SCAN single point with density of states, 2 runs (10 atoms, 8×8×8 k-mesh, 14×14×14 k-mesh for the density of states, spin-polarised): 16 to 19 s each on 16 vCPUs (AMD EPYC).", "Of these, the runs added for the analysis of the shells (methods run: r²SCAN) used 4.3 vCPU-minutes.", "Of these, the runs added for the analysis of the Fermi level (methods run: r²SCAN) used 5.1 vCPU-minutes.", "A calculation may also rest on runs that weren't added for it."]}}